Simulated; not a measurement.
{"defect": "a vacancy of O", "passivant": "H", "place": "1.9 Å into the amorphous HfO₂ from interface 1, amorphous HfO₂ under amorphous Al₂O₃", "stack": "amorphous HfO₂ on amorphous Al₂O₃", "series": ["the passivants of one O vacancy (at O48, a vacancy of O) in a stack of amorphous HfO₂ on amorphous Al₂O₃, by the passivant", "H at the O vacancy of amorphous HfO₂ in a stack of amorphous HfO₂ on amorphous Al₂O₃, by its depth at interface 1, amorphous HfO₂ under amorphous Al₂O₃"], "model": "The clean cell has 250 atoms and is 11.0 × 11.0 Å in the plane. It repeats 12 Å of amorphous HfO₂ and 11 Å of amorphous Al₂O₃, with no vacuum. The periodic stack has 12 Å of amorphous HfO₂ and 11 Å of amorphous Al₂O₃, with two abrupt interfaces and no hydrogen. Both glasses were melted and quenched together, with walls to keep their cations from mixing, on the learned potential NEP89, and then annealed on the learned potential PET-MAD, while a restraint kept the layers from polarising along the normal. This one was chosen from 8 that r²SCAN relaxed, by their energies, gaps, built-in fields and odd coordinations. r²SCAN aged it by keeping whichever of 210 local disturbances lowered it, and relaxed its atoms and its period at a fixed area. It is one model of many possible local structures.", "method": "Plane-wave PAW DFT in our DFT code, with waves that fade out about a cutoff of 510 eV and end at 561, the one k-point (¼, ¼, ¼) and 0.01 eV of Gaussian smearing. The meta-GGA r²SCAN and the screened hybrid HSE06 each relaxed all the atoms, at a fixed lattice. The learned potential PET-MAD, which knows no charge, relaxed 34 starts of the bare defect and 46 with the passivant, and proposed their forms. Rough neutral single points, and then the relaxed states' orbitals, suggested which charges could be stable with the Fermi level between about -0.3 and 5.6 eV on HSE06's scale below. No charge past ±4 was tried, nor past ±2 in a cell that differs from the clean one only by an O atom or an added H. r²SCAN relaxed the likeliest forms, and any that were built by rule, with the charge +2, +1, 0, −1 or −2 when bare and +3, +2, +1, 0 or −1 with the passivant. In each charge that the bare defect or the passivated one held, it also relaxed any new form among the lowest two that another learned potential found from those forms and 32 or more distortions. For the bare and the passivated defect that search had two rounds, whose starts and forms are counted together, repeats included. The second had more and other distortions, and handed up to twice as many forms to r²SCAN. HSE06 relaxed the lowest of them, and further starts. Each charge's lowest state was then solved again with a free spin and a search for lower electronic states. A charge counts only if it stays at the defect, and its periodic images are removed by this study's own solution of Komsa and Pasquarello's model for layered dielectrics. The single points are only of the charges that HSE06 holds. So small a cell can't show a shallow level. A layer's band edges are calculated apart, in the same functional on a k-mesh, and lined up by the potential at its inner atoms. They are the bulk material's, and lack a thin layer's confinement, though a monolayer's are those of the lone sheet. A crystal's have r²SCAN's shift from spin–orbit coupling, which nothing else has, and a glass's lie in the tails of its bands. No energy has vibrations or temperature.", "known_errors": "Against 10 measured activation energies of H₂'s reaction with dangling bonds and of the H's loss, with zero-point terms, HSE06 was 0.35 eV off on average (16% of their size). That missed our marks, but beat predicting no change between like cases. The others' mean misses were: HISS 0.36 eV (17%), r²SCAN 0.39 eV (18%). At the Si and Ge of a channel, its barriers counted from H₂ in the gas were on average 0.33 eV too low (21%), and its energies to free an H atom 0.48 eV too high (18%). Some of the measured barriers count from H₂ dissolved in the oxide, which could move that first error by 0.1 eV (6%) either way. Those are all in Si, SiGe, SiC or SiO₂, and no other material's, passivant's or step's energy was checked. r²SCAN's anharmonic X–H stretches were on average 2.6% from 12 measured ones, some of them on free surfaces. That failed our check, as it did no better between like cases than predicting no change. Against 10 measured levels of dangling bonds at Si and SiC under SiO₂, HSE06 was 0.58 eV off on average (28% of the gap). That failed our check, as it did no better between like cases than predicting no change. On Si its +1/0 levels were on average 0.31 eV too low (28%), and its 0/−1 levels 0.13 eV too high (12%). On SiC those of a C adatom over a second-layer C, which may not be the measured centre, were 2.01 eV too high (62%). Against 46 measured levels of main-group defects in bulk crystals, placed in the middle of such stacks' channels, HSE06 gave a value for 43, and was 0.13 eV off on average (7% of the gap). That missed our marks, but beat predicting no change between like cases. Against 24 measured levels of transition metals placed likewise, HSE06 was 0.18 eV off on average (13% of the gap). That passed our check. Against 9 measured levels in insulators, which are less surely assigned, HSE06 gave a value for 7, and was 0.54 eV off on average (8% of the insulator's calculated gap), mostly too low. That missed our marks, but beat predicting no change between like cases. Against 36 measured valence offsets at insulators, HSE06 was 0.73 eV off on average (36% of their size), mostly too low. That missed our marks, but beat predicting no change between like cases. HSE06's isotropic hyperfine couplings were a median of 22% from 9 measured ones. That missed our marks, but beat predicting no change between like cases. This stack's HSE06 barrier for electrons from amorphous HfO₂ into amorphous Al₂O₃, as a mean over its interfaces, is 0.35 eV (126%) under the difference of their measured barriers on Si, and has the opposite sign, so which side's band edge is the higher is probably wrong here. A 4×4 k-mesh moved r²SCAN's formation energies of seven defects by up to 0.03 eV (about 1%) in a stack on Si that is 12 Å wide, and a Si vacancy's by 0.18 eV (about 5%) in one of 11 Å. The search for forms had one round unless the method says two, and it can miss a lower one, above all in a glass. After one round, a harder search put some charge over 0.1 eV lower in r²SCAN in 18 of 70 random defects, by 0.55 eV on average (19% of those formation energies) and up to 1.3. After two, a third round did so in 8 of 50 others, by 0.47 eV on average (23% of those formation energies) and up to 1.0. A state with fewer than two unpaired electrons had our DFT code's light search for lower electronic states, and its standard one lowered none of 180 such states. In 139 defects, VASP's r²SCAN levels on the same structures differed by 0.02 eV on average (0.8% of the first layer's HSE06 gap). In 73 cases drawn at random, a wider search from another seed found a passivated form over 0.1 eV lower in r²SCAN for 21, by up to 3.44 eV (74% of its binding energy). In 69 cases, VASP's r²SCAN binding energy on the same structures differed by 0.03 eV on average (0.5%).", "notes": ["In HSE06's charge +3 the passivant has left the vacancy's neighbours, and bonds only to O50. The vacancy has itself moved or spread, so that charge's energies and levels include a rearrangement, which the bare defect's may lack. ", "In HSE06's charge +2 the passivant has left the vacancy's neighbours, and bonds only to O210. The vacancy has itself moved or spread, so that charge's energies and levels include a rearrangement, which the bare defect's may lack. ", "The lone interstitial: In HSE06's charge +1 it brings the new bond O77–H251. In HSE06's charge −1 it brings the new bonds Hf8–H251, Hf31–H251 and Hf40–H251.", "Where a charge has rebonded, that goes into its binding and reaction energies too.", "In HSE06 the conduction band of amorphous Al₂O₃ reaches into the gap of amorphous HfO₂, to 5.28 eV, so a level or a Fermi level over that lies in that band.", "Bare: In HSE06's charge +2 every held start rebonded, so that the defect left the site at which it was made, or spread into the glass. A level to a charge that stayed includes that rearrangement, which needn't be undone when the carrier returns.", "Bare: No vacancy was annealed. An ionic glass can close up around an ionised one, so charge +2 may reach lower forms, which would raise its levels. In two bulk cells of amorphous IGZO, anneals gained 0.5 to 0.9 eV, though much of that may have been the glass's own ageing.", "Bare: A level within about 1 eV of an edge of amorphous HfO₂ may be that of a carrier which the glass traps by itself, beside the defect.", "Bare: At a level outside the gap of amorphous HfO₂, one of the two charges would in time give its carrier to those bands. It stays at the defect here, since this thin cell's gap is wider or its own atoms hold it.", "With the passivant: In r²SCAN charge +3 lies 1.12 eV lower, by its relaxation alone, once the defect has moved to a site nearby, which isn't counted here.", "With the passivant: In r²SCAN charge +2 lies 0.97 eV lower, by its relaxation alone, once the defect has moved to a site nearby, which isn't counted here.", "With the passivant: In HSE06 these atoms have left their sites in the clean stack, by up to 1.9 Å: in charge +3 and +2, O210. The energies and levels of such a charge include that rearrangement.", "With the passivant: In charge +2 it lies 0.6 Å into the amorphous HfO₂ from interface 1, amorphous HfO₂ under amorphous Al₂O₃."], "conventions": "Edges, levels and orbitals count from each functional's own valence edge of amorphous HfO₂, where that layer comes nearest to the bare defect, though a lone interstitial inside that layer counts from the edge at its own place. A built-in field makes that edge vary with depth, which moves any energy that changes the charge. A binding energy is what it takes to remove the passivant, and a reaction energy is negative where passivation gives energy off. An energy at an edge or at mid-gap has the Fermi level there in amorphous HfO₂, and each defect in its lowest held charge. Atoms keep their numbers in the clean stack, added ones follow those, and z runs across the layers. Each near atom is at its periodic image nearest the defect, so a bond may cross the cell's edge. An IAO charge is an atom's charge in our DFT code's intrinsic atomic orbitals.", "band_edges_eV": {"HSE06": {"amorphous HfO₂": {"valence": 0.0, "conduction": 5.55}, "amorphous Al₂O₃": {"valence": -0.16, "conduction": 5.28}}, "HISS": {"amorphous HfO₂": {"valence": 0.0, "conduction": 6.36}, "amorphous Al₂O₃": {"valence": -0.24, "conduction": 6.27}}, "TASK": {"amorphous HfO₂": {"valence": 0.0, "conduction": 5.32}, "amorphous Al₂O₃": {"valence": -0.11, "conduction": 6.01}}, "r²SCAN": {"amorphous HfO₂": {"valence": 0.0, "conduction": 4.44}, "amorphous Al₂O₃": {"valence": -0.11, "conduction": 4.27}}}, "binding_energy_eV": {"against a free H atom": {"with both in charge +2": {"HSE06": -0.95, "HISS": -1.07, "r²SCAN": -0.81}, "with both in charge +1": {"HSE06": 3.75, "HISS": 3.84, "r²SCAN": 3.83}, "with both in charge 0": {"HSE06": 3.28, "HISS": 3.31, "r²SCAN": 3.55}, "with both in charge −1": {"HSE06": 3.55, "HISS": 3.65, "r²SCAN": 3.61}, "at the valence edge": {"HSE06": 3.91, "HISS": 4.48, "r²SCAN": 3.15}, "at mid-gap": {"r²SCAN": 1.38}, "at the conduction edge": {"HSE06": 2.45, "HISS": 2.36, "r²SCAN": 2.91}}, "against interstitial H, as found at one place 5.8 Å into the amorphous HfO₂": {"at the valence edge, where HSE06 gives that the charge +1": {"HSE06": -1.79, "r²SCAN": -1.79}, "at mid-gap, where HSE06 gives that the charge +1": {"HSE06": -1.79, "r²SCAN": -1.34}, "at the conduction edge, where HSE06 gives that the charge −1": {"HSE06": -0.51, "r²SCAN": 0.17}}}, "reaction_energy_at_mid-gap_eV": {"exchanging atoms with H₂ molecules": {"HSE06": 1.13, "r²SCAN": 0.95}}, "effect on the gap of amorphous HfO₂": {"bare, it has a deep level in the gap, with a charge that has rebonded; with the passivant, it has a deep level in the gap, but in charge +3 the passivant has left the vacancy": ["HSE06", "HISS", "TASK", "r²SCAN"]}, "lowest_held_charges_as_the_Fermi_level_rises_through_that_gap": {"bare": {"HSE06": ["+2", "−2"], "HISS": ["+2", "−2"], "TASK": ["+2", "−2"], "r²SCAN": ["+2", "−2"]}, "passivated": {"HSE06": ["+3", "+1", "−1"], "HISS": ["+3", "+1", "−1"], "TASK": ["+3", "+1", "−1"], "r²SCAN": ["+3", "+1", "−1"]}}, "charge_transition_levels_eV": {"bare": {"+2/+1, which are never the lowest together in HSE06": {"HSE06": 5.55, "HISS": 6.25, "TASK": 5.27, "r²SCAN": 4.67}, "+2/−2": {"HSE06": 4.6, "HISS": 5.26, "TASK": 4.25, "r²SCAN": 3.79}, "+1/0, which are never the lowest together in HSE06": {"HSE06": 3.94, "HISS": 4.5, "TASK": 3.71, "r²SCAN": 3.24}, "0/−1, which are never the lowest together in HSE06": {"HSE06": 4.45, "HISS": 5.22, "TASK": 3.84, "r²SCAN": 3.51}, "−1/−2, which are never the lowest together in HSE06": {"HSE06": 4.45, "HISS": 5.06, "TASK": 4.2, "r²SCAN": 3.74}}, "passivated": {"+3/+2, which are never the lowest together in HSE06": {"HSE06": 4.87, "HISS": 5.56, "TASK": 4.42, "r²SCAN": 3.96}, "+3/+1": {"HSE06": 2.86, "HISS": 3.45, "TASK": 2.19, "r²SCAN": 2.0}, "+2/+1, which are never the lowest together in HSE06": {"HSE06": 0.85, "HISS": 1.34, "TASK": -0.05, "r²SCAN": 0.04}, "+1/0, which are never the lowest together in HSE06": {"HSE06": 4.41, "HISS": 5.02, "r²SCAN": 3.52}, "+1/−1": {"HSE06": 4.3, "HISS": 4.95, "TASK": 3.9, "r²SCAN": 3.48}, "0/−1, which are never the lowest together in HSE06": {"HSE06": 4.19, "HISS": 4.88, "r²SCAN": 3.45}}}, "agreement_of_the_functionals": {"spread_of_the_binding_energy_at_mid-gap": "0.24 eV, or 21% of HSE06's binding energy", "all_give_the_reaction_with_the_elements_one_sign": true}, "bare_at_mid-gap_in_HSE06": [{"charge": "+2", "net_spin_moment_mu_B": 0, "atoms": [{"atom": "Hf2", "bonds_angstrom": {"O226": 2.001, "O210": 2.004, "O247": 2.014, "O50": 2.057, "O221": 2.117}, "iao_charge": 1.61, "iao_charge_in_the_clean_stack": 1.58}, {"atom": "Hf24", "bonds_angstrom": {"O242": 2.024, "O94": 2.036, "O64": 2.067, "O106": 2.101, "O210": 2.133, "O238": 2.153}, "iao_charge": 1.61, "iao_charge_in_the_clean_stack": 1.6}, {"atom": "Hf12", "bonds_angstrom": {"O53": 2.059, "O104": 2.073, "O64": 2.145, "O50": 2.153, "O210": 2.173, "O93": 2.248, "O54": 2.404}, "iao_charge": 1.58, "iao_charge_in_the_clean_stack": 1.56}, {"atom": "Hf15", "bonds_angstrom": {"O103": 1.976, "O44": 1.99, "O179": 1.998, "O221": 2.077, "O226": 2.169}, "iao_charge": 1.59, "iao_charge_in_the_clean_stack": 1.58}, {"atom": "O50", "bonds_angstrom": {"Hf2": 2.057, "Hf17": 2.119, "Hf12": 2.153}, "bond_angles_degrees": [101.1, 118.0, 138.0], "iao_charge": -0.78, "iao_charge_in_the_clean_stack": -0.83}, {"atom": "Hf17", "bonds_angstrom": {"O197": 2.008, "O201": 2.047, "O85": 2.065, "O50": 2.119, "O81": 2.227, "O93": 2.352}, "iao_charge": 1.67, "iao_charge_in_the_clean_stack": 1.66}, {"atom": "O210", "bonds_angstrom": {"Hf2": 2.004, "Hf24": 2.133, "Hf12": 2.173}, "bond_angles_degrees": [102.2, 105.4, 125.7], "iao_charge": -0.78, "iao_charge_in_the_clean_stack": -0.76}, {"atom": "Hf40", "bonds_angstrom": {"O90": 2.054, "O104": 2.054, "O89": 2.077, "O47": 2.102, "O179": 2.201, "O111": 2.243, "O226": 2.729}, "iao_charge": 1.58, "iao_charge_in_the_clean_stack": 1.58}], "distances_across_the_defect_angstrom": {"Hf2–Hf12": 3.25, "Hf24–Hf12": 3.43, "Hf2–Hf24": 3.68}, "new_bonds_angstrom": {"Hf8–O90": 2.28, "Hf12–O50": 2.15, "Hf24–O210": 2.13, "Hf40–O111": 2.24}, "broken_bonds_angstrom": {"Hf15–O50": 3.78, "Hf17–O210": 4.64, "Hf40–O50": 4.17}, "largest_move_of_a_host_atom_angstrom": {"within 5 Å": 2.53, "beyond": 0.5}, "included_correction_for_periodic_images_eV": 0.16}], "passivated_in_HSE06": [{"charge": "+3", "net_spin_moment_mu_B": 0, "atoms": [{"atom": "H251", "bonds_angstrom": {"O50": 0.961}, "iao_charge": 0.35}, {"atom": "Hf8", "bonds_angstrom": {"O213": 2.0, "O77": 2.047, "O103": 2.083, "O41": 2.086, "O226": 2.124, "O90": 2.253}, "iao_charge": 1.58, "iao_charge_in_the_clean_stack": 1.58}, {"atom": "O82", "bonds_angstrom": {"Al131": 1.709, "Hf22": 2.048, "Hf2": 2.716}, "bond_angles_degrees": [83.8, 112.9, 161.1], "iao_charge": -0.88, "iao_charge_in_the_clean_stack": -0.86}, {"atom": "Hf17", "bonds_angstrom": {"O197": 1.962, "O201": 2.041, "O85": 2.109, "O93": 2.199, "O81": 2.22, "O50": 2.239}, "iao_charge": 1.67, "iao_charge_in_the_clean_stack": 1.66}, {"atom": "O210", "bonds_angstrom": {"Hf2": 2.015, "Hf12": 2.111, "Hf24": 2.27}, "bond_angles_degrees": [102.5, 126.4, 130.3], "iao_charge": -0.81, "iao_charge_in_the_clean_stack": -0.76}, {"atom": "Hf40", "bonds_angstrom": {"O89": 2.042, "O90": 2.058, "O104": 2.073, "O47": 2.097, "O111": 2.136, "O179": 2.234}, "iao_charge": 1.56, "iao_charge_in_the_clean_stack": 1.58}, {"atom": "O50", "bonds_angstrom": {"H251": 0.961, "Hf17": 2.239, "Hf15": 2.29, "Hf2": 2.418}, "bond_angles_degrees": [79.9, 101.4, 107.2, 111.2, 125.5, 130.0], "iao_charge": -0.75, "iao_charge_in_the_clean_stack": -0.83}, {"atom": "O226", "bonds_angstrom": {"Hf2": 1.952, "Hf8": 2.124, "Hf15": 2.232}, "bond_angles_degrees": [92.4, 99.4, 137.3], "iao_charge": -0.74, "iao_charge_in_the_clean_stack": -0.76}], "new_bonds_angstrom": {"Hf2–O82": 2.72, "Hf8–O90": 2.25, "Hf24–O210": 2.27, "Hf40–O111": 2.14}, "broken_bonds_angstrom": {"Hf8–O82": 2.93, "Hf17–O210": 4.05, "Hf40–O50": 3.48, "Hf40–O226": 3.06}, "largest_move_of_a_host_atom_angstrom": {"within 5 Å": 1.75, "beyond": 0.34}, "included_correction_for_periodic_images_eV": 0.41, "near_atoms_angstrom": {"O210": [-0.57, 0.13, 0.43], "Hf24": [1.34, 1.19, 1.03], "Hf2": [-1.07, -1.78, 0.86], "Hf12": [-1.46, 1.5, -0.9], "O106": [2.3, 0.59, -0.75], "O64": [0.08, 2.57, 0.12], "O247": [0.57, -2.08, 1.94], "O54": [0.03, 1.56, -2.53], "O238": [2.61, -0.52, 1.42], "O242": [1.02, 0.6, 2.92], "O104": [-2.13, 0.17, -2.34], "O226": [-1.64, -2.6, -0.82], "H251": [-3.22, -0.56, -0.57], "O50": [-3.28, -0.99, 0.28], "Hf9": [2.13, 1.32, -2.54], "Al134": [1.79, 2.91], "Hf29": [3.57, -1.17, -0.22], "O93": [-3.52, 1.57, -0.22], "Al131": [0.82, -3.85, 2.05], "O82": [-0.26, -4.37, 0.84], "O213": [0.51, -3.56, -2.74], "Hf22": [-0.29, 4.59, 0.61], "Hf40": [-3.19, -1.41, -3.17], "Hf17": [-4.48, 0.5, 1.45], "Hf15": [-3.58, -3.25, 0.04], "Hf8": [-1.16, -4.33, -1.96], "O90": [-1.91, -2.96, -3.59], "O81": [-3.69, 1.87, 3.01], "O85": [5.18, 0.16, -0.14], "O41": [0.02, 5.06, -1.36], "O179": [-4.18, -2.89, -1.83], "O201": [-4.69, -1.07, 2.74], "O103": [-2.57, -4.93, -0.55], "O111": [-2.65, -0.33, -4.94], "O197": [5.03, 1.62, 2.06], "O47": [-4.94, -0.32, -2.82], "O77": [-1.58, 5.22, -3.34], "O89": [-4.47, -2.5, -4.34]}}, {"charge": "+2", "net_spin_moment_mu_B": 1, "atoms": [{"atom": "H251", "bonds_angstrom": {"O210": 0.993}, "iao_charge": 0.32}, {"atom": "Hf17", "bonds_angstrom": {"O197": 2.066, "O201": 2.089, "O50": 2.106, "O85": 2.134, "O93": 2.21, "O81": 2.615}, "iao_charge": 1.48, "iao_charge_in_the_clean_stack": 1.66}, {"atom": "Hf12", "bonds_angstrom": {"O53": 1.981, "O104": 2.051, "O93": 2.114, "O64": 2.207, "O54": 2.264, "O210": 2.422}, "iao_charge": 1.47, "iao_charge_in_the_clean_stack": 1.56}, {"atom": "Hf2", "bonds_angstrom": {"O221": 1.953, "O247": 1.972, "O226": 2.02, "O82": 2.072, "O210": 2.197}, "iao_charge": 1.63, "iao_charge_in_the_clean_stack": 1.58}, {"atom": "O50", "bonds_angstrom": {"Hf15": 2.071, "Hf17": 2.106, "Hf40": 2.367}, "bond_angles_degrees": [89.7, 124.5, 145.1], "iao_charge": -0.8, "iao_charge_in_the_clean_stack": -0.83}, {"atom": "Hf8", "bonds_angstrom": {"O77": 2.006, "O213": 2.022, "O103": 2.087, "O41": 2.131, "O226": 2.152, "O90": 2.222}, "iao_charge": 1.55, "iao_charge_in_the_clean_stack": 1.58}, {"atom": "O82", "bonds_angstrom": {"Al131": 1.77, "Hf2": 2.072, "Hf22": 2.232}, "bond_angles_degrees": [96.2, 102.4, 159.6], "iao_charge": -0.83, "iao_charge_in_the_clean_stack": -0.86}, {"atom": "O210", "bonds_angstrom": {"H251": 0.993, "Hf2": 2.197, "Hf24": 2.393, "Hf12": 2.422}, "bond_angles_degrees": [80.0, 97.8, 98.1, 100.8, 129.9, 131.2], "iao_charge": -0.81, "iao_charge_in_the_clean_stack": -0.76}], "new_bonds_angstrom": {"Hf2–O82": 2.07, "Hf8–O90": 2.22, "Hf15–O66": 2.57, "Hf24–O210": 2.39, "Al131–O244": 2.08, "O210–H251": 0.99}, "broken_bonds_angstrom": {"Hf2–O50": 3.37, "Hf8–O82": 3.04, "Hf17–O210": 4.0}, "largest_move_of_a_host_atom_angstrom": {"within 5 Å": 1.9, "beyond": 0.66}, "hirshfeld_spins": {"Hf17": 0.3, "Hf12": 0.25, "H251": 0.08, "O210": 0.07}, "hyperfine_couplings_MHz": [{"atom": "Hf17", "isotope": "Hf-177", "isotropic": 172.2, "principal_values": [162.0, 164.6, 189.8]}, {"atom": "Hf12", "isotope": "Hf-177", "isotropic": 105.6, "principal_values": [94.6, 101.9, 120.4]}, {"atom": "O210", "isotope": "O-17", "isotropic": -69.8, "principal_values": [-90.3, -59.7, -59.3]}, {"atom": "H251", "isotope": "H-1", "isotropic": -13.9, "principal_values": [-32.0, -23.5, 13.7]}], "localised_orbitals": [{"eV": 2.73, "spin": "up", "filling": 1.0, "share_on_the_near_atoms": 0.87, "largest_shares": {"H251": 0.25, "Hf17": 0.2, "Hf12": 0.15, "O93": 0.08}}, {"eV": 4.6, "spin": "down", "filling": 0.0, "share_on_the_near_atoms": 0.75, "largest_shares": {"H251": 0.18, "Hf17": 0.18, "Hf12": 0.14, "O93": 0.06}}], "included_correction_for_periodic_images_eV": 0.24}, {"charge": "+1", "net_spin_moment_mu_B": 0, "atoms": [{"atom": "H251", "bonds_angstrom": {"Hf2": 2.081, "Hf12": 2.259, "Hf24": 2.32}, "bond_angles_degrees": [97.3, 102.7, 122.7], "iao_charge": -0.35}], "new_bonds_angstrom": {"Hf2–H251": 2.08, "Hf12–H251": 2.26, "Hf24–H251": 2.32}, "largest_move_of_a_host_atom_angstrom": {"within 5 Å": 0.13, "beyond": 0.09}, "included_correction_for_periodic_images_eV": 0.06}, {"charge": "0", "net_spin_moment_mu_B": 1, "atoms": [{"atom": "H251", "bonds_angstrom": {"Hf2": 2.045, "Hf24": 2.225, "Hf12": 2.433}, "bond_angles_degrees": [98.6, 102.4, 135.4], "iao_charge": -0.34}, {"atom": "Hf24", "bonds_angstrom": {"O64": 2.029, "O242": 2.072, "O238": 2.08, "O94": 2.123, "O106": 2.13, "H251": 2.225}, "iao_charge": 1.35, "iao_charge_in_the_clean_stack": 1.6}, {"atom": "Hf39", "bonds_angstrom": {"O197": 2.006, "O74": 2.061, "O192": 2.087, "O94": 2.117, "O110": 2.195, "O178": 2.395, "O83": 2.78}, "iao_charge": 1.41, "iao_charge_in_the_clean_stack": 1.58}, {"atom": "Hf22", "bonds_angstrom": {"O41": 2.017, "O83": 2.028, "O64": 2.053, "O244": 2.067, "O82": 2.123, "O94": 2.27}, "iao_charge": 1.6, "iao_charge_in_the_clean_stack": 1.63}, {"atom": "O117", "bonds_angstrom": {"Al148": 1.806, "Hf27": 2.156, "Hf12": 2.169}, "bond_angles_degrees": [93.3, 101.2, 137.5], "iao_charge": -0.85, "iao_charge_in_the_clean_stack": -0.79}], "new_bonds_angstrom": {"Hf2–H251": 2.05, "Hf9–O249": 2.51, "Hf12–O117": 2.17, "Hf12–H251": 2.43, "Hf22–O83": 2.03, "Hf22–O94": 2.27, "Hf24–H251": 2.22, "Hf33–O53": 2.49}, "broken_bonds_angstrom": {"Hf22–O117": 3.2}, "largest_move_of_a_host_atom_angstrom": {"within 5 Å": 1.08, "beyond": 0.55}, "hirshfeld_spins": {"Hf24": 0.35, "Hf39": 0.29, "O94": 0.06}, "hyperfine_couplings_MHz": [{"atom": "Hf24", "isotope": "Hf-177", "isotropic": 215.7, "principal_values": [202.3, 213.2, 231.6]}, {"atom": "Hf39", "isotope": "Hf-177", "isotropic": 99.7, "principal_values": [85.6, 93.0, 120.6]}, {"atom": "O94", "isotope": "O-17", "isotropic": -20.2, "principal_values": [-33.6, -13.6, -13.4]}, {"atom": "O106", "isotope": "O-17", "isotropic": -11.4, "principal_values": [-21.4, -6.6, -6.2]}], "localised_orbitals": [{"eV": 3.18, "spin": "up", "filling": 1.0, "share_on_the_near_atoms": 0.44, "largest_shares": {"Hf24": 0.28, "Hf39": 0.23, "O94": 0.1, "O106": 0.08}}, {"eV": 5.12, "spin": "down", "filling": 0.0, "share_on_the_near_atoms": 0.41, "largest_shares": {"Hf24": 0.2, "Hf39": 0.16, "O94": 0.07, "O106": 0.06}}], "included_correction_for_periodic_images_eV": 0.0}, {"charge": "−1", "net_spin_moment_mu_B": 0, "atoms": [{"atom": "H251", "bonds_angstrom": {"Hf2": 2.018, "Hf24": 2.215, "Hf12": 2.37}, "bond_angles_degrees": [100.6, 104.1, 135.4], "iao_charge": -0.33}, {"atom": "Hf22", "bonds_angstrom": {"O41": 2.021, "O83": 2.024, "O64": 2.053, "O244": 2.071, "O82": 2.144, "O94": 2.261}, "iao_charge": 1.57, "iao_charge_in_the_clean_stack": 1.63}, {"atom": "O117", "bonds_angstrom": {"Al148": 1.796, "Hf27": 2.147, "Hf12": 2.176}, "bond_angles_degrees": [93.4, 101.6, 136.4], "iao_charge": -0.85, "iao_charge_in_the_clean_stack": -0.79}], "new_bonds_angstrom": {"Hf2–H251": 2.02, "Hf12–O117": 2.18, "Hf12–H251": 2.37, "Hf21–O250": 2.73, "Hf22–O83": 2.02, "Hf22–O94": 2.26, "Hf24–H251": 2.22, "Hf33–O53": 2.5}, "broken_bonds_angstrom": {"Hf22–O117": 3.23}, "largest_move_of_a_host_atom_angstrom": {"beyond": 0.42}, "localised_orbitals": [{"eV": 3.37, "spin": "both", "filling": 1.0, "share_on_the_near_atoms": 0.43, "largest_shares": {"Hf24": 0.19, "Hf39": 0.14, "Hf9": 0.12, "Hf19": 0.08}}], "included_correction_for_periodic_images_eV": 0.02}], "hydrogen's_vibrations_in_r²SCAN": {"charge": "+3", "stretches_with_only_that_bond's_atoms_moving_per_cm": [{"bond": "O50–H251", "length_angstrom": 0.965, "with_H": {"harmonic": 3712, "anharmonic_fundamental": 3512}, "with_D": {"harmonic": 2702, "anharmonic_fundamental": 2596}}], "harmonic_modes_of_its_H_with_all_other_atoms_held_per_cm": [719, 914, 3608], "their_zero_point_energy_eV": {"H": 0.325, "D": 0.23}}, "higher_forms_with_the_passivant": {"charge +3": {"r²SCAN": [{"eV_higher": 0.91, "net_spin_moment_mu_B": 0, "new_bonds_angstrom": {"Hf2–O82": 2.09, "Hf8–O90": 2.21, "Hf15–O66": 2.52, "Hf24–O210": 2.68, "Al131–O244": 2.13, "O210–H251": 0.98}, "broken_bonds_angstrom": {"Hf2–O50": 3.3, "Hf8–O82": 3.03, "Hf17–O210": 3.79, "Hf27–O93": 2.83}}, {"eV_higher": 1.21, "net_spin_moment_mu_B": 0, "new_bonds_angstrom": {"Hf15–O66": 2.45, "O115–Al168": 2.14, "O210–H251": 0.97}, "broken_bonds_angstrom": {"Hf17–O210": 3.62, "Hf40–O50": 3.05}}]}, "charge +2": {"r²SCAN": [{"eV_higher": 0.41, "net_spin_moment_mu_B": 1, "new_bonds_angstrom": {"Hf2–O82": 2.76, "Hf8–O90": 2.37, "Hf15–O66": 2.51, "Hf24–O210": 2.35, "O210–H251": 1.02}, "broken_bonds_angstrom": {"Hf17–O210": 3.83}}]}, "charge +1": {"HSE06": [{"eV_higher": 0.23, "net_spin_moment_mu_B": 0, "new_bonds_angstrom": {"Hf2–H251": 2.05, "Hf9–O249": 2.58, "Hf12–O117": 2.19, "Hf22–O83": 2.01, "Hf22–O94": 2.37, "Hf24–H251": 2.05, "Hf33–O53": 2.48}, "broken_bonds_angstrom": {"Hf22–O117": 3.2, "Hf39–O83": 2.87}}], "r²SCAN": [{"eV_higher": 0.17, "net_spin_moment_mu_B": 0, "new_bonds_angstrom": {"Hf2–H251": 2.05, "Hf9–O249": 2.51, "Hf12–O117": 2.2, "Hf22–O83": 2.01, "Hf22–O94": 2.38, "Hf24–H251": 2.05, "Hf33–O53": 2.48}, "broken_bonds_angstrom": {"Hf22–O117": 3.17, "Hf39–O83": 2.87}}, {"eV_higher": 0.61, "net_spin_moment_mu_B": 0, "new_bonds_angstrom": {"Hf2–O82": 2.11, "Hf2–O118": 2.03, "Hf2–O238": 2.46, "Hf2–H251": 2.2, "Hf6–O79": 2.54, "Hf8–O90": 2.2, "Hf8–O179": 2.42, "Hf12–H251": 2.35, "Hf22–O53": 2.31, "Hf22–O83": 2.81, "Hf22–O103": 2.23, "Hf24–H251": 2.25, "Al131–O244": 1.91}, "broken_bonds_angstrom": {"Hf2–O50": 4.31, "Hf2–O210": 4.1, "Hf2–O221": 3.55, "Hf8–O82": 3.3, "Hf13–O44": 3.31, "Hf17–O81": 2.86, "Hf27–O192": 2.98, "Hf39–O83": 3.27}}]}, "charge 0": {"HSE06": [{"eV_higher": 0.03, "net_spin_moment_mu_B": 1, "new_bonds_angstrom": {"Hf2–H251": 2.0, "Hf12–H251": 2.09, "Hf22–O94": 2.78}}], "r²SCAN": [{"eV_higher": 0.08, "net_spin_moment_mu_B": 1, "new_bonds_angstrom": {"Hf2–H251": 2.0, "Hf12–H251": 2.09, "Hf22–O94": 2.74}}]}, "charge −1": {"HSE06": [{"eV_higher": 0.18, "net_spin_moment_mu_B": 0, "new_bonds_angstrom": {"Hf2–H251": 1.96, "Hf12–H251": 2.04, "Hf22–O94": 2.55}}], "r²SCAN": [{"eV_higher": 0.18, "net_spin_moment_mu_B": 0, "new_bonds_angstrom": {"Hf2–H251": 1.96, "Hf12–H251": 2.04, "Hf22–O94": 2.54}}, {"eV_higher": 0.6, "net_spin_moment_mu_B": 0, "new_bonds_angstrom": {"Hf2–H251": 2.05, "Hf12–H251": 2.23, "Hf19–O106": 2.58, "Hf22–O94": 2.82, "Hf24–H251": 2.37, "Hf39–O106": 2.21}, "broken_bonds_angstrom": {"Hf29–O106": 3.47}}, {"eV_higher": 0.84, "net_spin_moment_mu_B": 0, "new_bonds_angstrom": {"Hf9–H251": 2.02, "Hf22–O94": 2.42, "Hf24–H251": 2.24, "Hf29–H251": 2.16, "Hf39–O106": 2.25}, "broken_bonds_angstrom": {"Hf2–O50": 2.87, "Hf29–O106": 3.3}}, {"eV_higher": 2.87, "net_spin_moment_mu_B": 0, "new_bonds_angstrom": {"Hf12–O117": 2.24, "Hf21–O250": 2.66, "Hf22–O83": 1.98, "Hf22–O94": 2.21, "Hf33–O53": 2.42, "O64–H251": 0.98}, "broken_bonds_angstrom": {"Hf22–O117": 3.39}}, {"eV_higher": 2.9, "net_spin_moment_mu_B": 0, "new_bonds_angstrom": {"Hf12–O117": 2.26, "Hf21–O250": 2.65, "Hf22–O83": 2.04, "Hf22–O94": 2.2, "Hf33–O53": 2.44, "O210–H251": 0.97}, "broken_bonds_angstrom": {"Hf22–O117": 3.25}}]}}, "charges_tried_and_not_held_with_the_passivant": {"TASK": {"0": "the charge or a change of bonds went elsewhere in the stack"}}, "run_times": ["r²SCAN relaxation in our DFT code, 44 runs (249 to 251 atoms): 68 to 1,195 s each on 16 vCPUs (AMD EPYC, Intel Xeon, Intel Xeon 6975P-C).", "search of the defect's forms with the learned potential PET-MAD, 6 runs (249 to 251 atoms): 219 to 508 s each on 16 vCPUs (AMD EPYC, Intel Xeon).", "r²SCAN single point with a search for lower states in our DFT code, 7 runs (249 to 251 atoms): 233 to 699 s each on 16 vCPUs (AMD EPYC, Intel Xeon, Intel Xeon 6975P-C).", "r²SCAN rough single points on the proposed forms in our DFT code, 11 runs (249 to 251 atoms): 40 to 460 s each on 16 vCPUs (AMD EPYC, Intel Xeon, Intel Xeon 6975P-C).", "relaxations with a learned potential, and not DFT, 26 runs (249 to 251 atoms): 6 to 18 s each on one shared H100.", "r²SCAN relaxation in our DFT code, 45 runs (249 to 251 atoms): 12 to 43 s each on one H100.", "r²SCAN single point with a search for lower states in our DFT code, 12 runs (249 to 250 atoms): 16 to 53 s each on one H100.", "HSE06 relaxation in our DFT code, 9 runs (249 to 251 atoms): 473 to 1,062 s each on 16 vCPUs (AMD EPYC, AMD EPYC 9755, Intel Xeon).", "HSE06 single point with a search for lower states in our DFT code (250 atoms): 50 s on one H200.", "HSE06 relaxation in our DFT code, 4 runs (249 to 251 atoms): 523 to 1,190 s each on 32 vCPUs (AMD EPYC, Intel Xeon).", "HSE06 single point with a search for lower states in our DFT code, 8 runs (249 to 251 atoms): 1,116 to 1,719 s each on 32 vCPUs (AMD EPYC, Intel Xeon).", "HISS single point with a search for lower states in our DFT code, 5 runs (249 atoms): 1,111 to 2,018 s each on 32 vCPUs (AMD EPYC, Intel Xeon).", "HISS single point with a search for lower states in our DFT code (250 atoms): 88 s on one H200.", "TASK single point with a search for lower states in our DFT code, 6 runs (249 to 250 atoms): 205 to 854 s each on 16 vCPUs (AMD EPYC, Intel Xeon).", "HSE06 relaxation in our DFT code, 9 runs (250 atoms): 19 to 129 s each on one H100.", "HSE06 single point with a search for lower states in our DFT code, 5 runs (250 atoms): 47 to 64 s each on one H100.", "HISS single point with a search for lower states in our DFT code, 5 runs (250 atoms): 61 to 92 s each on one H100.", "TASK single point with a search for lower states in our DFT code, 5 runs (250 atoms): 15 to 25 s each on one H100.", "r²SCAN displacements of hydrogen in our DFT code (250 atoms): 752 s on 16 vCPUs (Intel Xeon 6975P-C)."]}